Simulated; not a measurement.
{"material": "amorphous Ge₁₄Te₃₄Se₃₀S₂₂", "nominal_atomic_percent": {"Ge": 14.0, "S": 22.0, "Se": 30.0, "Te": 34.0}, "how_its_cells_were_made": "A learned potential (a NEP) cooled 6 melts of about 100 atoms (starting temperature 1200 K) at 0.7 K/ps, under 0.3 GPa, and another, PET-MAD, annealed them. VASP, in r²SCAN+rVV10 without spin, then relaxed each glass's atoms and volume at 0 K. The melts were cooled under a load, which was chosen to bring six trial glasses near their measured densities. So fast a quench leaves more disorder than a real glass has, and the composition may really crystallise or unmix.", "cell": "Number 1 of 6. One cell's values scatter about the glass's.", "atoms_in_the_cell": {"Ge": 14, "S": 22, "Se": 30, "Te": 34}, "structure": {"method": "A learned potential's quench, last relaxed in r²SCAN+rVV10 by our DFT code.", "cubic_cell_side_angstrom": 14.726, "positions_angstrom": {"Ge": [[6.33, 5.12, 7.61], [2.95, 3.47, 2.55], [5.67, 6.2, 2.52], [13.26, 0.74, 4.15], [1.43, 0.42, 3.65], [3.63, 3.36, 13.66], [5.1, 1.94, 8.57], [7.27, 4.27, 4.87], [12.71, 6.07, 13.88], [5.71, 6.03, 13.78], [12.25, 7.63, 2.36], [8.02, 0.45, 7.93], [0.59, 3.97, 11.42], [13.44, 9.62, 12.79]], "S": [[5.76, 0.58, 10.23], [11.74, 3.98, 8.09], [0.72, 6.08, 12.06], [6.34, 7.4, 0.69], [3.55, 5.54, 14.04], [13.86, 8.62, 1.26], [0.2, 14.67, 5.45], [14.53, 1.12, 2.3], [7.7, 5.99, 3.48], [6.31, 1.37, 6.76], [12.89, 10.32, 10.77], [11.97, 7.91, 12.84], [12.12, 4.55, 12.25], [5.73, 2.76, 13.02], [5.46, 4.01, 9.33], [2.5, 13.48, 2.59], [13.48, 3.01, 12.38], [2.95, 1.53, 8.07], [5.11, 4.04, 2.23], [0.89, 9.15, 12.49], [8.35, 4.5, 6.82], [10.38, 8.77, 2.75]], "Se": [[3.85, 7.71, 2.94], [5.44, 12.71, 0.41], [2.56, 2.63, 11.68], [0.74, 4.23, 9.05], [7.87, 1.38, 10.11], [11.56, 5.65, 1.18], [3.35, 7.04, 8.76], [11.09, 2.08, 8.97], [7.7, 12.85, 7.88], [13.19, 6.99, 4.46], [6.57, 7.3, 8.47], [12.4, 2.92, 4.58], [12.89, 11.04, 14.67], [7.09, 4.14, 14.08], [1.19, 5.02, 2.89], [0.3, 5.8, 14.22], [7.51, 10.68, 1.74], [11.19, 6.1, 5.33], [1.86, 9.03, 14.49], [3.14, 1.92, 4.33], [6.15, 7.1, 11.72], [2.6, 9.51, 6.67], [2.32, 12.56, 8.11], [11.48, 13.99, 4.11], [9.54, 3.23, 2.16], [10.11, 1.12, 7.0], [2.36, 2.25, 0.59], [9.02, 12.46, 13.2], [9.85, 10.02, 9.48], [5.06, 4.66, 5.65]], "Te": [[12.33, 13.33, 13.56], [13.26, 10.76, 7.23], [14.68, 14.22, 12.5], [5.78, 13.39, 4.34], [7.44, 10.31, 10.27], [6.68, 14.67, 1.63], [3.92, 8.18, 11.12], [3.6, 14.0, 13.76], [3.77, 11.92, 11.96], [8.14, 1.98, 3.93], [9.94, 8.15, 6.11], [2.57, 11.35, 4.84], [7.41, 14.52, 13.47], [2.21, 6.65, 4.57], [0.8, 9.89, 3.1], [13.67, 3.45, 6.74], [0.64, 12.27, 1.53], [11.25, 13.21, 10.03], [8.35, 12.81, 5.31], [7.8, 10.26, 13.01], [0.84, 6.77, 8.8], [11.8, 13.21, 7.2], [5.21, 10.79, 3.53], [4.74, 10.58, 7.62], [9.26, 12.39, 2.29], [10.69, 1.31, 0.97], [11.37, 10.93, 3.5], [2.53, 14.49, 9.69], [13.79, 14.12, 9.8], [4.2, 9.93, 13.82], [10.36, 7.64, 8.81], [6.52, 8.85, 6.4], [0.19, 11.17, 9.4], [9.65, 1.46, 13.17]]}}, "density": {"method": "The volume that VASP's r²SCAN+rVV10 gave after the learned potential's quench.", "known_error": "It was about 4% under the measured density in 32 chalcogenide glasses and films.", "g_per_cm3": 4.38}, "thermal_conductivity": {"method": "Calculated by the harmonic theory of Allen and Feldman, in r²SCAN+rVV10 without spin, by our plane-wave PAW DFT code. That relaxed the cell's atoms again at its volume, to 0.003 eV/Å, and found its force constants by perturbation theory, at 300 eV and Γ. They were interpolated to 4×4×4 wavevectors. The long-ranged forces of the Born charges are left out in this cell, where the filled and empty levels at that k-point, which may be a defect's, lie within 0.5 eV, and the levels there are smeared by 0.05 eV. A mode's diffusivity sums its couplings to the others by the heat flux, and we gave that sum's delta function a Gaussian's standard deviation of 0.38 meV, which is four spacings of the lower half of the modes. The modes have Bose–Einstein statistics, and the structure is frozen at every temperature. Anharmonicity, the long free paths of sound waves, any electrons' heat and a film's interfaces are left out.", "known_error": "It usually reads low, and it failed its check on changes. For about 35 chalcogenide glasses and films at room temperature, it gave a median of about 0.75 of the measured value, and 0.6 to 1.15 for eight in ten. Most bulk selenides read about 0.7, as did Ge₂Sb₂Te₅, the best-measured film, while one laboratory's films and two Te-rich glasses mostly read high. It followed the changes among bulk Ge–Ga–Se glasses, but among like tellurides it did worse than assuming none. Other temperatures are unchecked, and many such glasses soften or crystallise below 600 K.", "cautions": ["Some of these results are doubtful; see the notes after them."], "at_300_k_w_per_m_k": 0.122, "along_x_y_and_z_at_300_k_w_per_m_k": [0.107, 0.124, 0.135], "by_temperature_w_per_m_k": {"100 K": 0.114, "150 K": 0.119, "200 K": 0.121, "250 K": 0.121, "300 K": 0.122, "400 K": 0.123, "500 K": 0.123, "600 K": 0.123}, "notes_on_the_results": {"cautions": ["In this cell, some interpolated modes away from Γ are imaginary, and are left out."]}}, "run_times": ["r²SCAN+rVV10 relaxation, perturbation theory and Allen–Feldman sums in our DFT code (100 atoms): 918 s on 16 vCPUs (AMD EPYC)."]}